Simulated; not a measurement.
{"formula": "Hf10RuSb5", "space_group": "I422", "property": "Mössbauer parameters", "of": {"nucleus": "99Ru"}, "method": {"name": "r²SCAN", "program": "dft", "known_error": "In our tests its isomer shifts missed 11 measured ones by 0.06 mm/s on average, of a range of 1.9."}, "notes": ["The parameters are for atoms at rest. Velocities are for the γ ray of 89.4 keV. The coupling is eQVzz, for the excited level's tabulated quadrupole moment Q of +231 mb (Stone, IAEA, INDC(NDS)-0833, 2021).", "The isomer shift is against Ru metal, from the density at the nucleus by a straight line that is fitted to the measured shifts of 11 sites. Four of those are complex ions, which we calculated in salts of our own choice. We haven't compared this nucleus's calculated couplings with measured ones.", "Spin–orbit coupling is left out, which can move the gradients at and beside Hf and Sb. In our tests it moved some heavy elements' by next to nothing, and Bi's in Bi₂Se₃ by over half."], "values": {"sites": {"Ru": {"isomer_shift_mm_per_s": 0.02, "quadrupole_coupling_mm_per_s": 0.56, "Vzz_1e21_V_per_m2": 7.22, "asymmetry": 0, "Vzz_axis": "along c (towards a neighbouring Sb)"}}}, "structure": {"cell": {"a": 10.97, "c": 5.589}, "sites": [["Hf", "4c", 0, 0.5, 0], ["Hf", "16k", 0.075, 0.2166, 0.2438], ["Ru", "2a", 0, 0, 0], ["Sb", "2b", 0, 0, 0.5], ["Sb", "8j", 0.1641, 0.6641, 0.25]], "relaxed_in": "r²SCAN", "starting_structure": "a calculated one, made by putting other elements into a structure from the Materials Project or the Crystallography Open Database and relaxing it with the learned potential PET-OMat"}, "ground_state": {"method": "r²SCAN", "program": "dft", "energy_above_hull_meV_per_atom": 23, "magnetic_order": "none"}, "notes_on_the_results": {"notes": ["By Löwdin's projections, Ru's d orbitals hold 7.33 electrons, and dxy + dx²−y² − (dxz + dyz)/2 − dz² is −0.01, with z along the axis of Vzz. These counts move charge from anions to cations, so they compare only between sites with like neighbours, and to about 0.03 electron. A positive imbalance makes Vzz more positive, but uneven p orbitals, which aren't counted, often outweigh it."]}, "run_times": {"this_property": ["r²SCAN single point with electric field gradients, 2 runs (16 atoms): 33 s (320 k-points) and 75 s (648 k-points) on 16 vCPUs (Intel Xeon).", "r²SCAN single point (16 atoms, 320 k-points): 63 s on 16 vCPUs (Intel Xeon).", "Together these used 46 vCPU-minutes."]}}